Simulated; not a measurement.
{"material": "amorphous TiO₂", "defect": "interstitial Pt", "method": "These results are calculated by density functional theory, in the hybrid HSE06 unless a key names another functional. The film is modelled by 6 periodic cells, with no surface, which were chosen from 8 for a low energy and a wide gap. First the learned potential PET-MAD-S 1.6 quenched them from the melt at about 50 K/ps, with springs to keep hot anions from pairing. r²SCAN then aged each by keeping whichever of over 100 local disturbances lowered it, and r²SCAN+rVV10 relaxed it to zero stress. Plain r²SCAN then relaxed its atoms once more. Each site is a random hollow of a cell. The film only relaxes about the defect, and isn't melted or annealed with it, so an impurity that was there during growth may be bonded otherwise. The search can move the defect by a bond or more, and to another place at each charge. Our plane-wave PAW DFT code relaxed each charge at fixed volume and spin, first in r²SCAN (500 eV) from distorted starts and from the neighbouring charges' structures, and then in HSE06 (450 eV) from the best of those, and at some sites also from the bond that two holes make in the cell with nothing added, at Γ. Spin–orbit coupling and zero-point motion are left out. Charged cells have Kumagai and Oba's correction, and vertical levels that of Gake et al., both in our own code, with the film's dielectric constants from perturbation theory in r²SCAN, at Γ in one to three of its cells. A carrier that is trapped away from the defect gets a point charge of its own, even in a neutral cell. Where such a neutral has one pair and no spin, the defect's point charge is shifted by the dipole of the ions' moves. With a distant carrier the correction is rough, and can be off by more than the error stated below.", "known_error": "In our tests, mostly on vacancies, H and main-group guests in oxides and nitrides, a site's thermodynamic level in HSE06 moved by 0.05 eV in VASP at the same structures (root mean square), by 0.2 in a cell four times as large, and by 0.2 with 60% more starts, which moved a mean of six sites by 0.1. Most hardly moved, and a few by 1 eV or more. Those starts moved HSE06's vertical levels by 0.4 eV, and formation energies in both HSE06 and r²SCAN by 0.2, apart from two sites in Si₃N₄. Where we compared them, HSE06's gaps of such cells lay from about 1.5 eV under measured ones (SiO₂ and AlN) to about 1 over (Nb₂O₅), so whether a level near an edge is in a real film's gap isn't settled.", "check_against_measurements": "In HSE06, eleven vertical levels in amorphous oxides were 0.9 eV from measured absorption, photoemission and detrapping energies (root mean square), which misses our bar of 0.6, though an absorption also has the attraction that these leave out. The error in a change was 1.2 eV, against 2.1 for predicting none. HSE06's thermodynamic levels in two silicate glasses failed against redox potentials in melts: under 80% of pairs were in order, and changes were worse than predicting none. A melt compensates each charge and these cells don't, and the errors follow the defect's charge, by about 1 eV for each unit.", "definitions": "A level is the Fermi level at which two relaxed charges are equal in energy, whatever barrier lies between them. A vertical level keeps the atoms of its first charge, and has no attraction between electron and hole. Each method's edges are its own highest filled and lowest empty levels of the same cell with nothing added. They can be tail states, and they and the film's own traps can lie on the miscoordinated atoms that a fast quench leaves. U is the level at which a charge gains an electron less that at which it loses one. It is given only at sites where every carrier is on or beside the defect, and the spin on the Pt changes in both steps with no bond between anions made or broken, so its mean needn't be the difference of the mean levels. A carrier counts as spread if under about half of it lies in a sphere of 15 atoms' volume. So small a cell can't hold a shallow, hydrogen-like state. A state with no unpaired electron is spin-restricted. Some vertical levels' final states were also tried with two unpaired electrons, of parallel or opposed spins, and the lowest that is on or beside the defect counts. Each method has its own state of each charge, which is the lowest that it found before any correction, except that one with a spread carrier has to be 0.7 eV lower to count, and one with a carrier trapped elsewhere 0.5 eV. Charges that weren't tried can be lower, as the film itself can trap further carriers. A bond is any contact within 0.45 Å of the covalent radii's sum that no third atom bridges at over 80°. But two cations, or two anions, that have two N or O neighbours in common count as bonded only if they share a filled orbital near the gap. Formation energies have the Fermi level at the method's own valence edge, and exchange atoms with fcc Pt. They leave out what the glass itself gained, where undoing the defect shows a gain. If the Pt held all the change, its formal valence would be the charge.", "charges_tried": ["+4", "+3", "+2", "+1", "0", "−1"], "sites": 6, "levels": [{"charges": "+4/+3", "above_valence_edge_in_hse06_ev": {"mean": 1.76, "standard_deviation": 0.51, "sites": 6}, "below_conduction_edge_in_hse06_ev": {"mean": 2.49, "standard_deviation": 0.52, "sites": 6}, "above_valence_edge_by_site_in_hse06_ev": [2.32, 0.83, 1.7, 1.87, 1.72, 2.09], "above_valence_edge_where_all_carriers_are_on_or_beside_the_defect_in_hse06_ev": {"mean": 1.69, "standard_deviation": 0.54, "sites": 5}, "above_valence_edge_in_r2scan_ev": {"mean": 0.88, "standard_deviation": 0.42, "sites": 6}, "notes_on_hse06": ["At 1 of the 6 sites a carrier lies mainly on the film's atoms beyond the defect's first neighbours at charge +4, in a trap that the film has anyway or that the defect made."]}, {"charges": "+3/+2", "above_valence_edge_in_hse06_ev": {"mean": 1.48, "standard_deviation": 0.19, "sites": 6}, "below_conduction_edge_in_hse06_ev": {"mean": 2.76, "standard_deviation": 0.16, "sites": 6}, "above_valence_edge_by_site_in_hse06_ev": [1.72, 1.52, 1.59, 1.44, 1.44, 1.17], "above_valence_edge_in_r2scan_ev": {"mean": 0.86, "standard_deviation": 0.16, "sites": 6}}, {"charges": "+2/+1", "above_valence_edge_in_hse06_ev": {"mean": 3.44, "standard_deviation": 0.35, "sites": 6}, "below_conduction_edge_in_hse06_ev": {"mean": 0.81, "standard_deviation": 0.35, "sites": 6}, "above_valence_edge_by_site_in_hse06_ev": [3.59, 3.67, 2.92, 3.91, 3.27, 3.26], "above_valence_edge_in_r2scan_ev": {"mean": 2.59, "standard_deviation": 0.29, "sites": 6}}, {"charges": "+1/0", "above_valence_edge_in_hse06_ev": {"mean": 2.69, "standard_deviation": 0.21, "sites": 6}, "below_conduction_edge_in_hse06_ev": {"mean": 1.55, "standard_deviation": 0.19, "sites": 6}, "above_valence_edge_by_site_in_hse06_ev": [2.86, 2.77, 2.8, 2.6, 2.82, 2.3], "above_valence_edge_in_r2scan_ev": {"mean": 1.79, "standard_deviation": 0.23, "sites": 6}}, {"charges": "0/−1", "above_valence_edge_in_hse06_ev": {"mean": 3.57, "standard_deviation": 0.09, "sites": 6}, "below_conduction_edge_in_hse06_ev": {"mean": 0.67, "standard_deviation": 0.09, "sites": 6}, "above_valence_edge_by_site_in_hse06_ev": [3.61, 3.57, 3.66, 3.41, 3.62, 3.57], "above_valence_edge_in_r2scan_ev": {"mean": 2.92, "standard_deviation": 0.07, "sites": 6}, "notes_on_hse06": ["At all 6 sites a carrier lies mainly on the film's atoms beyond the defect's first neighbours at charge −1, in a trap that the film has anyway or that the defect made."]}, {"charges": "+4/+2", "above_valence_edge_in_hse06_ev": {"mean": 1.62, "standard_deviation": 0.27, "sites": 6}, "below_conduction_edge_in_hse06_ev": {"mean": 2.62, "standard_deviation": 0.27, "sites": 6}, "above_valence_edge_by_site_in_hse06_ev": [2.02, 1.17, 1.65, 1.66, 1.58, 1.63], "above_valence_edge_where_all_carriers_are_on_or_beside_the_defect_in_hse06_ev": {"mean": 1.62, "standard_deviation": 0.3, "sites": 5}, "above_valence_edge_in_r2scan_ev": {"mean": 0.87, "standard_deviation": 0.27, "sites": 6}, "notes_on_hse06": ["At 1 of the 6 sites a carrier lies mainly on the film's atoms beyond the defect's first neighbours at charge +4, in a trap that the film has anyway or that the defect made."]}, {"charges": "+2/0", "above_valence_edge_in_hse06_ev": {"mean": 3.06, "standard_deviation": 0.21, "sites": 6}, "below_conduction_edge_in_hse06_ev": {"mean": 1.18, "standard_deviation": 0.19, "sites": 6}, "above_valence_edge_by_site_in_hse06_ev": [3.23, 3.22, 2.86, 3.25, 3.05, 2.78], "above_valence_edge_in_r2scan_ev": {"mean": 2.19, "standard_deviation": 0.2, "sites": 6}}], "vertical_levels": [{"from_charge": "+4", "to_charge": "+3", "above_valence_edge_in_hse06_ev": {"mean": 3.02, "standard_deviation": 0.63, "sites": 2}, "below_conduction_edge_in_hse06_ev": {"mean": 1.25, "standard_deviation": 0.64, "sites": 2}, "above_valence_edge_by_site_in_hse06_ev": [null, 2.57, 3.47, null, null, null], "notes_on_hse06": ["At 4 of the 6 sites there is no value, as a carrier lay away from the defect, the orbital nearest the gap wasn't the defect's, the changed state wasn't found on it, or a calculation failed. Any mean leaves such sites out."]}, {"from_charge": "+3", "to_charge": "+4", "above_valence_edge_in_hse06_ev": {"mean": 0.07, "standard_deviation": 0.35, "sites": 6}, "below_conduction_edge_in_hse06_ev": {"mean": 4.17, "standard_deviation": 0.33, "sites": 6}, "above_valence_edge_by_site_in_hse06_ev": [0.68, -0.06, 0.09, 0.21, -0.26, -0.24], "notes_on_hse06": ["At 3 of the 6 sites it lies within the valence band."]}, {"from_charge": "+3", "to_charge": "+2", "above_valence_edge_in_hse06_ev": {"mean": 2.75, "standard_deviation": 0.44, "sites": 6}, "below_conduction_edge_in_hse06_ev": {"mean": 1.49, "standard_deviation": 0.42, "sites": 6}, "above_valence_edge_by_site_in_hse06_ev": [3.41, 2.59, 3.21, 2.46, 2.35, 2.5]}, {"from_charge": "+2", "to_charge": "+3", "above_valence_edge_in_hse06_ev": {"mean": 0.28, "standard_deviation": 0.23, "sites": 6}, "below_conduction_edge_in_hse06_ev": {"mean": 3.96, "standard_deviation": 0.23, "sites": 6}, "above_valence_edge_by_site_in_hse06_ev": [-0.08, 0.46, 0.37, 0.36, 0.5, 0.06], "notes_on_hse06": ["At 1 of the 6 sites it lies within the valence band."]}, {"from_charge": "+1", "to_charge": "+2", "above_valence_edge_in_hse06_ev": {"mean": 1.65, "standard_deviation": 0.58, "sites": 6}, "below_conduction_edge_in_hse06_ev": {"mean": 2.59, "standard_deviation": 0.6, "sites": 6}, "above_valence_edge_by_site_in_hse06_ev": [1.92, 0.71, 1.42, 2.42, 1.93, 1.49]}, {"from_charge": "+1", "to_charge": "0", "above_valence_edge_in_hse06_ev": {"mean": 3.8, "standard_deviation": 0.3, "sites": 3}, "below_conduction_edge_in_hse06_ev": {"mean": 0.44, "standard_deviation": 0.31, "sites": 3}, "above_valence_edge_by_site_in_hse06_ev": [null, 3.49, 4.09, null, null, 3.83], "notes_on_hse06": ["At 3 of the 6 sites there is no value, as a carrier lay away from the defect, the orbital nearest the gap wasn't the defect's, the changed state wasn't found on it, or a calculation failed. Any mean leaves such sites out."]}, {"from_charge": "0", "to_charge": "+1", "above_valence_edge_in_hse06_ev": {"mean": 1.44, "standard_deviation": 0.4, "sites": 6}, "below_conduction_edge_in_hse06_ev": {"mean": 2.8, "standard_deviation": 0.37, "sites": 6}, "above_valence_edge_by_site_in_hse06_ev": [1.56, 2.03, 1.69, 1.25, 1.24, 0.9]}], "u_by_charge_in_hse06_ev": {"+3": {"mean": -0.15, "standard_deviation": 0.5, "sites": 5}, "+2": {"mean": 1.96, "standard_deviation": 0.38, "sites": 6}, "+1": {"mean": -0.74, "standard_deviation": 0.41, "sites": 6}}, "states_in_hse06": [{"charge": "+4", "sites_by_where_its_carriers_lie": {"on or beside the defect": 5, "some trapped elsewhere in the film": 1}, "sites_where_it_is_the_lowest_of_the_charges_tried_somewhere_in_the_gap": 6, "sites_by_unpaired_electrons": {"0": 6}, "sites_with_a_new_bond_between_anions": {"O–O": 1}, "the_guests_spin_and_bonds_are_of": "the 5 of these sites with no carrier elsewhere", "bonds_of_the_added_Pt": {"O": {"mean_number": 5.8, "mean_length_angstrom": 2.01}}, "formation_energy_in_r2scan_ev": {"mean": -3.61, "standard_deviation": 0.46, "sites": 6}}, {"charge": "+3", "sites_by_where_its_carriers_lie": {"on or beside the defect": 6}, "sites_where_it_is_the_lowest_of_the_charges_tried_somewhere_in_the_gap": 1, "sites_by_unpaired_electrons": {"1": 6}, "sites_by_element_with_most_spin": {"Pt": 6}, "spin_on_the_added_Pt_where_the_state_has_unpaired_electrons": {"mean": 0.57, "standard_deviation": 0.04, "sites": 6}, "bonds_of_the_added_Pt": {"O": {"mean_number": 4.5, "mean_length_angstrom": 2.02}}, "formation_energy_in_r2scan_ev": {"mean": -2.73, "standard_deviation": 0.45, "sites": 6}}, {"charge": "+2", "sites_by_where_its_carriers_lie": {"on or beside the defect": 6}, "sites_where_it_is_the_lowest_of_the_charges_tried_somewhere_in_the_gap": 6, "sites_by_unpaired_electrons": {"0": 6}, "bonds_of_the_added_Pt": {"O": {"mean_number": 4.0, "mean_length_angstrom": 2.02}, "Ti": {"mean_number": 0.2, "mean_length_angstrom": 2.48}}, "formation_energy_in_r2scan_ev": {"mean": -1.86, "standard_deviation": 0.5, "sites": 6}}, {"charge": "+1", "sites_by_where_its_carriers_lie": {"on or beside the defect": 6}, "sites_where_it_is_the_lowest_of_the_charges_tried_somewhere_in_the_gap": 0, "sites_by_unpaired_electrons": {"1": 6}, "sites_by_element_with_most_spin": {"Pt": 6}, "spin_on_the_added_Pt_where_the_state_has_unpaired_electrons": {"mean": 0.7, "standard_deviation": 0.06, "sites": 6}, "bonds_of_the_added_Pt": {"O": {"mean_number": 3.3, "mean_length_angstrom": 2.14}, "Ti": {"mean_number": 0.3, "mean_length_angstrom": 2.57}}, "formation_energy_in_r2scan_ev": {"mean": 0.73, "standard_deviation": 0.39, "sites": 6}}, {"charge": "0", "sites_by_where_its_carriers_lie": {"on or beside the defect": 6}, "sites_where_it_is_the_lowest_of_the_charges_tried_somewhere_in_the_gap": 6, "sites_by_unpaired_electrons": {"0": 6}, "bonds_of_the_added_Pt": {"O": {"mean_number": 2.2, "mean_length_angstrom": 2.03}, "Ti": {"mean_number": 1.0, "mean_length_angstrom": 2.58}}, "formation_energy_in_r2scan_ev": {"mean": 2.52, "standard_deviation": 0.47, "sites": 6}}, {"charge": "−1", "sites_by_where_its_carriers_lie": {"some trapped elsewhere in the film": 6}, "sites_where_it_is_the_lowest_of_the_charges_tried_somewhere_in_the_gap": 6, "sites_by_unpaired_electrons": {"1": 6}, "sites_by_element_with_most_spin": {"Ti": 6}, "spin_on_the_added_Pt_where_the_state_has_unpaired_electrons": {"mean": 0.0, "standard_deviation": 0.0, "sites": 6}, "bonds_of_the_added_Pt": {"O": {"mean_number": 2.3, "mean_length_angstrom": 2.05}, "Ti": {"mean_number": 1.2, "mean_length_angstrom": 2.68}}, "formation_energy_in_r2scan_ev": {"mean": 5.44, "standard_deviation": 0.51, "sites": 6}}], "film": {"cells": 6, "atoms_in_a_cell": {"O": 72, "Ti": 36}, "atoms_of_all_its_cells_by_number_of_bonds_in_r2scan": {"O": {"2": 92, "3": 292, "4": 48}, "Ti": {"4": 3, "5": 57, "6": 137, "7": 19}}, "density_in_r2scan_rvv10_g_per_cm3": 3.85, "static_dielectric_constant_in_r2scan": 33.0, "electronic_dielectric_constant_in_r2scan": 5.6, "gap_in_hse06_ev": 4.24, "gap_in_r2scan_ev": 2.98, "cells_found_to_trap_one_hole_stably_with_nothing_added_in_hse06": "6 of 6", "level_of_that_hole_above_valence_edge_in_hse06_ev": {"mean": 1.12, "standard_deviation": 0.08, "sites": 6}, "cells_found_to_trap_one_electron_stably_with_nothing_added_in_hse06": "6 of 6", "level_of_that_electron_above_valence_edge_in_hse06_ev": {"mean": 3.54, "standard_deviation": 0.08, "sites": 6}}, "run_times": ["a batch of r²SCAN relaxations in our DFT code, 238 runs (108 to 109 atoms): 12 to 778 s each on 16 vCPUs (AMD EPYC, Intel Xeon).", "a batch of HSE06 relaxations in our DFT code, 57 runs (108 to 109 atoms): 41 to 942 s each on 16 vCPUs (AMD EPYC).", "a batch of HSE06 single points in our DFT code, 6 runs (109 atoms): 296 to 556 s each on 16 vCPUs (AMD EPYC).", "a further HSE06 relaxation in our DFT code, 3 runs (109 atoms): 146 to 865 s each on 16 vCPUs (Intel Xeon).", "a further HSE06 single point in our DFT code, 2 runs (109 atoms): 288 to 347 s each on 8 vCPUs (Intel Xeon).", "a further r²SCAN relaxation in our DFT code (109 atoms): 66 s on 16 vCPUs (Intel Xeon)."]}